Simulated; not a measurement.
{"formula": "CdGeAs2", "space_group": "I-42d", "property": "shifts of the vibrations at Γ with pressure", "method": {"name": "harmonic modes at Γ, from force constants by displacements in r²SCAN+rVV10, in cells with 1% less and more volume, with the shape and atoms relaxed", "program": "The DFT code, with our own scripts for the modes and their slopes", "known_error": "In our tests on 14 insulators without moments, half of 62 measured slopes, all under 10 cm⁻¹ per GPa, were met within 0.4, and nine in ten within 1.1."}, "notes": ["A Grüneisen parameter is −d ln ν/d ln V, and a slope is that times the frequency over the bulk modulus, both at zero pressure and 0 K.", "Under 50 cm⁻¹ neither a Grüneisen parameter nor a slope counts as a value, since a small error in the forces can change them much.", "In our tests, two codes' Grüneisen parameters differed by up to 0.15 for lines above 170 cm⁻¹, and mostly by up to 0.4 for those from 90 to 150, and none under 90 was compared. For a line near 90 cm⁻¹ that pressure softens fast, they were −5.9 and −4.4.", "Polar modes are taken at their transverse frequencies."], "caution": "The crystal's structure or ground state is in some doubt; see the notes after the results.", "structure": {"cell": {"a": 5.956, "c": 11.243}, "sites": [["Cd", "4a", 0, 0, 0], ["Ge", "4b", 0, 0, 0.5], ["As", "8d", 0.2784, 0.25, 0.125]], "relaxed_in": "r²SCAN+rVV10", "starting_structure": "a calculated one from the Materials Project"}, "values": {"highest_mode_slope_cm-1_per_GPa": 5.9, "highest_mode_gruneisen_parameter": 1.42, "least_gruneisen_parameter_of_modes_from_50_cm-1": -0.1, "modes": [{"frequency_cm-1": 44, "symmetry": "E", "allowed_in": "Raman and infrared", "gruneisen_parameter": null, "slope_cm-1_per_GPa": null, "kinetic_energy_and_motion": "Cd 61%, As 33%"}, {"frequency_cm-1": 70, "symmetry": "B2", "allowed_in": "Raman and infrared", "gruneisen_parameter": 0.0, "slope_cm-1_per_GPa": 0.0, "kinetic_energy_and_motion": "Cd 44%, Ge 30%, As 26%"}, {"frequency_cm-1": 72, "symmetry": "B1", "allowed_in": "Raman", "gruneisen_parameter": 0.1, "slope_cm-1_per_GPa": 0.1, "kinetic_energy_and_motion": "Cd 73%, As 17%"}, {"frequency_cm-1": 93, "symmetry": "E", "allowed_in": "Raman and infrared", "gruneisen_parameter": -0.1, "slope_cm-1_per_GPa": -0.1, "kinetic_energy_and_motion": "As 40%, Ge 38%, Cd 23%"}, {"frequency_cm-1": 157, "symmetry": "E", "allowed_in": "Raman and infrared", "gruneisen_parameter": 1.4, "slope_cm-1_per_GPa": 3.5, "kinetic_energy_and_motion": "Cd 49%, Ge 30%, As 22%"}, {"frequency_cm-1": 185, "symmetry": "A2", "allowed_in": "neither Raman nor infrared", "gruneisen_parameter": 1.15, "slope_cm-1_per_GPa": 3.3, "kinetic_energy_and_motion": "As 100%"}, {"frequency_cm-1": 191, "symmetry": "A1", "allowed_in": "Raman", "gruneisen_parameter": 1.32, "slope_cm-1_per_GPa": 3.9, "kinetic_energy_and_motion": "As 100%"}, {"frequency_cm-1": 193, "symmetry": "B1", "allowed_in": "Raman", "gruneisen_parameter": 0.89, "slope_cm-1_per_GPa": 2.7, "kinetic_energy_and_motion": "Ge 39%, As 35%, Cd 26%"}, {"frequency_cm-1": 198, "symmetry": "E", "allowed_in": "Raman and infrared", "gruneisen_parameter": 1.59, "slope_cm-1_per_GPa": 4.9, "kinetic_energy_and_motion": "As 68%, Cd 32%"}, {"frequency_cm-1": 202, "symmetry": "B2", "allowed_in": "Raman and infrared", "gruneisen_parameter": 1.14, "slope_cm-1_per_GPa": 3.6, "kinetic_energy_and_motion": "As 73%, Cd 23%"}, {"frequency_cm-1": 206, "symmetry": "A2", "allowed_in": "neither Raman nor infrared", "gruneisen_parameter": 1.47, "slope_cm-1_per_GPa": 4.8, "kinetic_energy_and_motion": "As 100%; stretches Ge–As"}, {"frequency_cm-1": 253, "symmetry": "B1", "allowed_in": "Raman", "gruneisen_parameter": 1.47, "slope_cm-1_per_GPa": 5.8, "kinetic_energy_and_motion": "Ge 52%, As 48%; stretches Ge–As"}, {"frequency_cm-1": 254, "symmetry": "E", "allowed_in": "Raman and infrared", "gruneisen_parameter": 1.51, "slope_cm-1_per_GPa": 6.0, "kinetic_energy_and_motion": "Ge 52%, As 47%; stretches Ge–As"}, {"frequency_cm-1": 265, "symmetry": "B2", "allowed_in": "Raman and infrared", "gruneisen_parameter": 1.53, "slope_cm-1_per_GPa": 6.3, "kinetic_energy_and_motion": "As 56%, Ge 44%; stretches Ge–As"}, {"frequency_cm-1": 267, "symmetry": "E", "allowed_in": "Raman and infrared", "gruneisen_parameter": 1.42, "slope_cm-1_per_GPa": 5.9, "kinetic_energy_and_motion": "Ge 53%, As 46%; stretches Ge–As"}], "bulk_modulus_GPa": 64, "percent_change_of_axes_for_1_percent_of_volume": {"a": 0.3, "c": 0.39}}, "measured": ["The measured highest Raman-active phonon that isn't an LO mode is 274 cm⁻¹, at room temperature, by Raman scattering, on a slice of an ingot (Romcevic et al., Physica B: Condensed Matter, 2024).", "A measured frequency includes anharmonicity, which a harmonic one leaves out, and a mode that the measurement doesn't see can lie higher.", "Measured: bulk modulus 69.7 GPa."], "ground_state": {"method": "r²SCAN+rVV10", "program": "dft", "energy_above_hull_meV_per_atom": 0, "magnetic_order": "none"}, "notes_on_the_results": {"notes": ["A separate calculation of its harmonic spectrum, by frozen waves, found no imaginary mode at its own wavevectors.", "The remaining notes are on the crystal's structure and ground state.", "In r²SCAN+rVV10, a gap as narrow as this crystal's is often half the real one, or less."]}, "run_times": {"this_property": ["r²SCAN+rVV10 relaxation in a fixed cell, 7 runs (8 atoms, 200 k-points): from 10 s (1 step) to 27 s (3 steps) on 16 vCPUs, summing to 2.0 min.", "r²SCAN+rVV10 finite-difference Γ-point phonons with their ground state, 4 runs (8 atoms): from 3.9 min to 6.8 min (both of those: 800 k-points) on 16 vCPUs, summing to 19 min.", "Together these used 5.6 vCPU-hours."]}}